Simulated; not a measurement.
{"formula": "AgRhO2", "space_group": "R-3m", "property": "point defect", "of": {"defect": "interstitial O"}, "method": {"name": "r²SCAN supercell at one k-point, searched from several starting structures in PBEsol, corrected for its size, and set against HSE06's band edges", "program": "VASP 6.6.1, with our DFT code for the band edges and the permittivity, and pydefect 0.10.1 for the correction", "known_error": "This sort of defect wasn't checked systematically, but donors' levels deeper than 0.1 eV were 0.4 eV from measured ones on average, and anion vacancies' 0.6 eV; formation energies were 0.5 eV off for Schottky and Frenkel pairs, nearly all in halides, and a like calculation of neutral oxygen vacancies was 0.8 eV off."}, "notes": ["Charges from 0 to −2 were calculated, in a supercell of 72 atoms whose images lie 9.9 Å apart. There, at one mean-value k-point, away from Γ, VASP relaxed eleven defect structures with PBEsol, and then, with r²SCAN, the best at each charge that the defect held. A relaxation stops, often at its first step in the second functional, once it is predicted to gain under 4 meV more in the first or 8 meV in the second, and that gain is counted. One that runs out of steps may have up to 50 meV left. The size correction (after Kumagai and Oba) uses a static permittivity of 11.8 to 12.4 by axis.", "O₂ is taken as no richer than at 1000 K and 1 bar, and all else is at 0 K.", "Each charge's spin was chosen at a k-point that splits degenerate levels, and in PBEsol unless another came close there, so a higher one may be the true one. Only its likeliest places were calculated, so a lower one may have been missed. Only the nearest neighbours are listed, so longer bonds may be left out.", "The remaining notes are on the crystal's structure and ground state.", "r²SCAN puts Cu's and Ag's filled d levels too high, so such a compound's gap is typically 0.8 to 1.5 eV too narrow, and can close."], "caution": "Some of these results are doubtful; see the notes after them.", "structure": {"cell": {"a": 3.075, "c": 18.684}, "sites": [["Ag", "3a", 0, 0, 0], ["Rh", "3b", 0, 0, 0.5], ["O", "6c", 0, 0, 0.1126]], "relaxed_in": "r²SCAN", "starting_structure": "a calculated one from the Materials Project"}, "values": {"host_band_gap_eV": 2.11, "stable_charges": null, "transition_levels": [{"charges": "0/-1", "above_valence_band_eV": null, "below_conduction_band_eV": null}], "formation_energy_with_fermi_level_at_valence_band_top_eV": {"0": 2.96, "-1": null}, "formation_energy_with_fermi_level_in_mid_gap_eV": 2.96, "growth_for_these_energies": {"favours_the_defect": "most", "chemical_potentials_from_elements_at_0_K_eV": {"O": -1.1}, "in_equilibrium_with": ["O₂ gas at 1000 K and 1 bar"]}, "opposite_growth": {"chemical_potentials_from_elements_at_0_K_eV": {"O": -1.28}, "in_equilibrium_with": ["elemental Ag", "solid Rh₂O₃ from the Materials Project"], "adds_to_formation_energy_eV": 0.18}, "unpaired_electrons": {"0": 0, "-1": 1}}, "ground_state": {"method": "r²SCAN", "program": "our DFT code", "energy_above_hull_meV_per_atom": 0, "magnetic_order": "none"}, "notes_on_the_results": {"notes": ["Aligned by the mean electrostatic potential, HSE06's valence-band top lies 0.87 eV below r²SCAN's, and its conduction-band bottom 0.42 eV above r²SCAN's, whose gap is 0.82 eV with the supercell's settings. Unless it is said below, a deep level stays put while those edges move, so its depth changes by that edge's shift.", "It isn't clear whether one of its orbitals shifts with a band edge from r²SCAN to HSE06, which leaves its level (−1/−2) unsettled.", "At a charge of −2, it has 3 Ag at 2.07 to 2.10 Å. At a charge of −1, with one unpaired electron and 74% of the atoms' spin on one O and one Rh, it has 3 Ag at 2.15 Å, 1 Rh at 2.41 Å and 3 O at 2.47 Å. At a charge of 0, it has 1 Rh at 2.03 Å, 3 Ag at 2.20 Å and 3 O at 2.34 Å.", "From its element at 0 K, whatever else that would form, it costs 1.10 eV less.", "The following capture's numbers are only for information, and aren't settled, since the energy of one of its two charges isn't. At a charge of −1 the defect can capture a hole from the valence-band top, which frees 1.30 eV. The atoms then move, by 2.0 amu^½ Å in mass-weighted distance, and give 0.27 eV to phonons, so the emission peaks at 1.03 eV. Of that relaxation, 0.02 eV is the correction for the cell's size, mostly for the ions' polarisation beyond it. The motion and its forces are only those within the cell. By the forces that set off that motion, the phonons' mean energy is 10 meV, and so the Huang–Rhys factor is 28. That makes the band 0.12 eV wide at half its height in the cold, and 0.28 eV at 300 K. The two states' parabolas cross 0.99 eV up, which is the classical barrier to capture without light. Any error in HSE06's gap passes into these energies.", "This method has missed carriers that trap themselves on low-spin Co in its oxides, so it may miss one on Rh here, and a level near a band edge may in truth be deeper. No run was made at a positive charge, since the search stops where PBEsol shows no level of the defect's own for more holes, so such a state isn't ruled out.", "The energy at a charge of −2 turns on whether one of its orbitals shifts with a band edge from r²SCAN to HSE06, so neither that nor its levels are settled. A separate search, for the crystal's doping limits, found this defect lower, with a formation energy at the valence-band top of 4.06 eV at a charge of −1. So which charges are stable isn't settled, nor is any level or energy that this undercuts. Whether a charge more negative than −1 is stable isn't known, since that turns on an energy that this method can't give.", "These numbers aren't settled, and are only for information. The charges that came out stable are 0, −1 and −2. With the Fermi level at the valence-band top, the formation energy came out at 4.26 eV at a charge of −1 and 6.07 eV at −2. Counted from the valence-band top, the runs put the level (0/−1) at 1.30 eV and the level (−1/−2) at 1.81 eV."]}, "run_times": {"this_property": ["Our DFT code, r²SCAN single point (4 atoms, 256 k-points): 4 s on 4 vCPUs (AMD EPYC).", "Our DFT code, HSE06 single point with band energies (4 atoms, 432 k-points, bands at 4 k-points): 52 s on 16 vCPUs (AMD EPYC).", "Our DFT code, r²SCAN single point with band energies (4 atoms, 432 k-points, bands at 4 k-points): 4 s on 4 vCPUs (AMD EPYC).", "Our DFT code, r²SCAN DFPT Γ-point phonons, permittivity and Born charges with their ground state (4 atoms, 400 k-points, further k-points of its own for the field's response): 33 s on 4 vCPUs (Intel Xeon).", "pydefect, finite-size charge corrections, 10 runs: 2 to 4 s each on 4 vCPUs (AMD EPYC), summing to 28 s.", "Its runs, timed or not, include those on the perfect crystal, and any on an element, but not those behind its hull of competing phases."]}}